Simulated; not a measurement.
{"formula": "La6YS8", "space_group": "Fm-3m", "property": "Bader charges", "method": {"name": "r²SCAN+rVV10, with Bader's analysis of the density", "program": "our DFT code", "known_error": "In our tests on over 100 crystals, our DFT code's and VASP's mean charges of an element differed by 0.01 e in the median, and by about 0.3 e at most, in perchlorates, where our DFT code's match a calculation with all the electrons."}, "notes": ["Sites are numbered by element in the order of the structure's list, and are given only where an element's atoms differ by 0.05 e or more.", "A Bader charge is not an oxidation state: in a salt it's usually smaller, and in an alloy it also counts how the atoms share the space.", "Our own script averages the atoms' charges, and gives any maximum of the density on a bond between two like atoms of a non-metal or metalloid to those atoms.", "Electrons between the atoms, as in an electride, count as an atom's unless the density has a maximum there."], "structure": {"cell": {"a": 11.664}, "sites": [["La", "24d", 0, 0.25, 0.25], ["Y", "4a", 0, 0, 0], ["S", "8c", 0.25, 0.25, 0.25], ["S", "24e", 0.238, 0, 0]], "relaxed_in": "r²SCAN+rVV10", "starting_structure": "a calculated one from the Alexandria database"}, "values": {"mean_charges_e": {"La": 1.66, "Y": 1.93, "S": -1.49}, "charges_of_unlike_sites_e": {"S1": -1.58, "S2": -1.45}, "mean_basin_volumes_Å3": {"La": 22.4, "Y": 14.8, "S": 30.6}}, "ground_state": {"method": "r²SCAN+rVV10", "program": "our DFT code", "energy_above_hull_meV_per_atom": 34, "magnetic_order": "none"}, "run_times": {"this_property": ["Our DFT code, r²SCAN+rVV10 single point with Bader charges (15 atoms, 6×6×6 k-mesh): 32 s on 4 vCPUs (AMD EPYC)."]}}